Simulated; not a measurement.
{"formula": "Ti4VO8", "space_group": "P1", "property": "effective masses", "method": {"name": "r²SCAN+U without spin–orbit coupling or phonons, as the bare bands' conductivity masses, averaged over each edge's carriers at 300 K", "program": "The DFT code and BoltzTraP2 26.3.1"}, "notes": ["A carrier's mass is the harmonic mean over directions.", "The distance to the next band is the least at one k-point, among the states within 0.1 eV of the edge.", "The moments are held in their order, which a real crystal may have lost at 300 K. Another order, even of nearly the same energy, can halve or double a heavy mass.", "Values are capped at 50 mₑ. A heavier mass is only rough, and the interpolation's noise can make it far too light.", "These masses can depend strongly on the U, and with the same U two codes differed by a quarter in one of our tests. Real carriers in such a crystal may hop as small polarons, which are left out.", "The remaining notes are on the crystal's structure and ground state.", "In our tests on oxides, the gap in r²SCAN with a U missed measured ones by 0.5 eV on average, and was about as often too wide as too narrow.", "r²SCAN+U can choose the wrong magnetic order, or give one to a crystal that really has none.", "With a U, an order of the d orbitals can distort a crystal far more than it really does."], "caution": "Some of these results are doubtful; see the notes after them.", "structure": {"cell": {"a": 5.871, "b": 5.909, "c": 5.96, "alpha": 119.55, "beta": 118.81, "gamma": 90.3}, "sites": [["Ti", "1a", 0, 0, 0], ["Ti", "1a", 0.0239, 0.5285, 0.4903], ["Ti", "1a", 0.0529, 0.4919, 0.9843], ["Ti", "1a", 0.527, 0.0202, 0.4913], ["V", "1a", 0.5267, 0.508, 0.4905], ["O", "1a", 0.2498, 0.7675, 0.9913], ["O", "1a", 0.2534, 0.265, 0.0119], ["O", "1a", 0.2572, 0.7302, 0.4489], ["O", "1a", 0.2639, 0.2435, 0.4523], ["O", "1a", 0.7811, 0.7896, 0.5353], ["O", "1a", 0.798, 0.7412, 0.9685], ["O", "1a", 0.801, 0.2665, 0.9911], ["O", "1a", 0.8027, 0.296, 0.5287]], "relaxed_in": "r²SCAN+U (U = 1.4 eV on Ti and 1 eV on V)", "starting_structure": "a calculated one from the Alexandria database"}, "values": {"electron_mass_mₑ": 2.5, "electron_masses_by_direction_mₑ": {"at 17° from [011]": 1.8, "at 16° from [101]": 2.0, "at 2° from [110]": 6.4}, "electron_density_of_states_mass_mₑ": 2.5, "effective_density_of_conduction_states_at_300_K_per_cm3": 9.7e+19, "distance_to_the_next_conduction_band_of_its_spin_eV": 0.09, "hole_mass_mₑ": 6.6, "hole_masses_by_direction_mₑ": {"at 8° from [101]": 3.0, "at 9° from [011]": 8.9, "along [110]": "over 50"}, "hole_density_of_states_mass_mₑ": 7.5, "effective_density_of_valence_states_at_300_K_per_cm3": 5.1e+20, "distance_to_the_next_valence_band_of_its_spin_eV": 0.01}, "ground_state": {"method": "r²SCAN+U", "program": "dft", "energy_above_hull_meV_per_atom": 152, "magnetic_order": "antiferromagnetic"}, "notes_on_the_results": {"notes": ["Holes: 2.98 mₑ at 8° from [101], 8.93 at 9° from [011] and 200 along [110], with a harmonic mean of 6.62. Their density-of-states mass, with all bands and valleys, is 7.47 mₑ. At the edge's own wavevector, the next band of its spin lies 0.09 eV lower. Among the states within 0.1 eV of the edge, that vertical distance falls to about 0.01 eV.", "The gap of these bands, 0.61 eV, is well under HSE06's, 1.23, but HSE06 can overstate the gaps of such compounds, so either may be the nearer.", "The magnetic cell is twice as large as the crystal's primitive cell. That folds the bands, so the next band can be the same one, brought from another wavevector.", "The remaining notes are on the crystal's structure and ground state.", "The crystal's relaxation began in space group C2/m with 13 atoms in the primitive cell, and didn't keep that symmetry."], "on_the_method": {"known_error": "We have no test on magnets or on bands as narrow as its holes', whose masses depend strongly on the functional and the U, and whose real carriers often hop as small polarons."}}, "run_times": {"this_property": ["r²SCAN+U single point with band energies, 5 runs (26 atoms, 150 k-points, spin-polarised): from 93 s (bands at 98 k-points) to 4.5 min (bands at 320 k-points) on 16 vCPUs (AMD EPYC), summing to 14 min.", "BoltzTraP2, band interpolation and Boltzmann transport (26 atoms, 14 bands, 557 irreducible k-points): 8 s on 4 vCPUs (AMD EPYC).", "Together these used 3.9 vCPU-hours."]}}